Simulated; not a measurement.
{"formula": "SrSe", "space_group": "Fm-3m", "property": "the electronic and static permittivities, Born charges and optical vibrations at Γ", "method": {"name": "the dielectric response, starting from the crystal as relaxed in r²SCAN0", "program": "our DFT code", "run_in": "r²SCAN0", "as_run": ["Our DFT code calculated the response to a field and the vibrations at Γ by perturbation theory in r²SCAN0, for the relaxed crystal."], "by_quantity": ["birefringence: r²SCAN0, of the electrons alone, at long wavelengths; in size", "refractive index: r²SCAN0, of the electrons alone, at long wavelengths"], "in_general": "Perturbation theory gives the electronic permittivity and, except in most magnets, the Born charges. Where it can't take the ground state's functional, another stands in. Harmonic vibrations give the ions' part. Against measurements, r²SCAN's electronic permittivity was typically 5% off (HSE06's 2%), at worst 31% high or 66% low, and the top frequency 3%. Across 120 crystals, r²SCAN's static permittivity was typically 4% off below 20, and 21% above. Our DFT code gives the electrons' response and force constants. A repeat uses VASP. Our own scripts take slopes where runs give only forces or Berry phases, impose symmetry and sum rules, find the modes, and apply Gonze and Lee's formulas."}, "notes": ["Our DFT code calculated the response to a field and the vibrations at Γ by perturbation theory in r²SCAN0, for the relaxed crystal."], "values": {"electronic_permittivity": 4.38, "static_permittivity": 9.8, "refractive_index": 2.093, "birefringence": 0, "lowest_optical_vibration_at_Γ_in_cm⁻¹": 139, "highest_vibration_at_Γ_without_the_longitudinal_shift_in_cm⁻¹": 139, "highest_vibration_at_Γ_with_the_longitudinal_shift_in_cm⁻¹": 207}, "structure": {"cell": {"a": 6.259}, "sites": [["Sr", "4a", 0, 0, 0], ["Se", "4b", 0.5, 0.5, 0.5]], "relaxed_in": "r²SCAN0", "starting_structure": "a measured one from the Crystallography Open Database"}, "notes_on_the_results": {"notes": ["Electronic permittivity ε∞, with the ions held: 4.38. Well below the gap and above the vibrations, the mean gives a refractive index of 2.093.", "Born charges in e, as means over directions: Sr +2.32, Se −2.32.", "Static permittivity, with the ions free and the cell held: 9.79. The ions' part comes from the vibration at 139 cm⁻¹, whose kinetic energy is 53% Se and 47% Sr.", "Optical vibrations at Γ, without the longitudinal shift, in cm⁻¹: 139* (×3). Those marked * are infrared-active. With the field that a long polar wave brings, the highest frequency in any direction is 207 cm⁻¹."]}, "run_times": {"this_calculation": ["Our DFT code, r²SCAN0 DFPT Γ-point phonons with their ground state (2 atoms, 5×5×5 k-mesh): 75 s on 16 vCPUs (Intel Xeon).", "Our DFT code, r²SCAN0 single point (2 atoms, 4×4×4 k-mesh): 12 s on 16 vCPUs (Intel Xeon).", "Our DFT code, r²SCAN0 DFPT permittivity and Born charges with their ground state, 2 runs (2 atoms): 16 s (6×6×6 k-mesh) and 20 s (4×4×4 k-mesh) on 16 vCPUs (Intel Xeon).", "Together these used 33 vCPU-minutes."]}}